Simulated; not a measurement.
{"formula": "Sr2RhZn3Sn4", "space_group": "P-4m2", "property": "electric field gradients and quadrupole couplings", "method": {"name": "r²SCAN", "program": "dft", "known_error": "In our tests on 74 crystals, 83 quadrupole couplings of various elements lay typically 10% from the measured ones, and within 25% four times in five, though small ones can be far off."}, "notes": ["The gradients are for atoms at rest. Vzz is the tensor's principal value of largest size. A coupling is the size of eQVzz/h, for the isotope's tabulated quadrupole moment Q (Stone, IAEA, INDC(NDS)-0833, 2021). A site's number counts its element's sites in the structure's order.", "Spin–orbit coupling is left out, which can move the gradients at and beside Sn. In our tests it moved some heavy elements' by next to nothing, and Bi's in Bi₂Se₃ by over half."], "caution": "Some of these results are doubtful; see the notes after them.", "structure": {"cell": {"a": 4.63, "c": 11.092}, "sites": [["Sr", "2g", 0, 0.5, 0.2392], ["Rh", "1a", 0, 0, 0], ["Zn", "1b", 0.5, 0.5, 0], ["Zn", "2g", 0, 0.5, 0.6399], ["Sn", "1c", 0.5, 0.5, 0.5], ["Sn", "1d", 0, 0, 0.5], ["Sn", "2g", 0, 0.5, 0.8787]], "relaxed_in": "r²SCAN", "starting_structure": "a calculated one from the Alexandria database"}, "values": {"sites": {"Sr": {"Vzz_1e21_V_per_m2": -1.5, "asymmetry": 0.1, "isotope": "87Sr", "quadrupole_coupling_size_MHz": 11.1, "highest_NQR_line_MHz": 1.84}, "Rh": {"Vzz_1e21_V_per_m2": -0.66, "asymmetry": 0.0}, "Zn1": {"Vzz_1e21_V_per_m2": -0.96, "asymmetry": 0.0, "Vzz_axis": "along c", "isotope": "67Zn", "quadrupole_coupling_size_MHz": 2.82, "highest_NQR_line_MHz": 0.847}, "Zn2": {"Vzz_1e21_V_per_m2": -1.67, "asymmetry": 0.12, "Vzz_axis": "along c (towards a neighbouring Sn)", "isotope": "67Zn", "quadrupole_coupling_size_MHz": 4.93, "highest_NQR_line_MHz": 1.48}, "Sn1": {"Vzz_1e21_V_per_m2": -16.5, "asymmetry": 0.0}, "Sn2": {"Vzz_1e21_V_per_m2": -14.7, "asymmetry": 0.0}, "Sn3": {"Vzz_1e21_V_per_m2": -6.73, "asymmetry": 0.18}}}, "ground_state": {"method": "r²SCAN", "program": "dft", "energy_above_hull_meV_per_atom": 94, "magnetic_order": "none"}, "notes_on_the_results": {"notes": ["At Zn1, a coarser mesh of k-points changes the gradient by 7%.", "At Sr, Rh, Sn1, Sn2 and Sn3, a coarser mesh of k-points may change the gradient by up to a quarter, or by 0.04 × 10²¹ V/m² where it is small."]}, "run_times": {"this_property": ["r²SCAN single point with electric field gradients (10 atoms, 1,620 k-points): 30 s on 16 vCPUs (AMD EPYC).", "r²SCAN single point with electric field gradients (10 atoms, 768 k-points): 41 s on 4 vCPUs (AMD EPYC).", "Together these used 11 vCPU-minutes."]}}